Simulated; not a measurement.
{"property": "how strain changes a hop's barrier", "host": "3C-SiC", "formula": "SiC", "defect": "an interstitial Na", "symbol": "Na_i", "method": "Plane-wave PAW DFT, in a supercell of 256 sites with one k-point away from Γ, Gaussian smearing of 0.01 eV and no symmetry, at 0 K and without vibrations, dispersion or spin–orbit coupling. The starts are the lowest form and the highest saddle of the lowest path for long-range travel that a search with elastic bands had found in r²SCAN, without strain and with an older build. r²SCAN relaxed the atoms to 0.005 eV/Å without strain, and to 0.01 at each strain of the series. The saddle, to twice those forces, came from a minimum-mode search that tested its curvature and order once but not its ends, and was mostly followed by relaxations across that mode and our own Newton steps along it. HSE06 and PBEsol each moved the atoms again, without strain. Each method has its own lattice and elastic constants, and its cutoff's middle is 450 eV in r²SCAN, 390 eV in HSE06 and 390 eV in PBEsol. Each relaxed cell was searched for lower electronic states. A strained one starts from the unstrained structure and magnetic order, so another form may come lower under strain. Dipoles come from the stress less the perfect supercell's, averaged over the defect's own symmetry. Charged formation energies have Kumagai and Oba's correction, with r²SCAN's static permittivity and its slope in the strain. Their dipoles take the band edge's own slope, in place of the program's estimated offset. A barrier is a plain difference of energies.", "known_error": "This kind missed its check against measurements. The main methods missed five measured migration volumes, all small, by 93% of their mean size on average. Only one was in a host with a gap, germanium, where r²SCAN has the right sign but over twice the size. No saddle's anisotropy was checked. A migration volume can depend on the supercell's size, mostly in oxides and Ge. In r²SCAN a larger supercell changed 13 of 77 migration volumes by over 10% and 0.5 Å³, with a median of 19% among those. Ten of them were among the 32 in oxides, and two among the five in Ge.", "definitions": "Strain and stress are positive in tension. The conventional cell's a lies along x and its b in the plane of x and y, and tensors are listed as xx, yy, zz, yz, xz and xy. The elastic dipole is minus the formation energy's slope in the strain, with the atoms' chemical potentials fixed. The relaxation volume is that energy's slope in the pressure, where 1 Å³ is 6.24 meV/GPa. It's the crystal's change of volume at a fixed number of sites. An atom's listed neighbours are only its nearest, and may leave out bonds that are over about a tenth longer. A charged defect's values depend on where its electrons go, and have the Fermi level tied to the valence band's top unless they name the conduction band. Where a strain splits either edge, dipoles and slopes take its mean. The barrier is the saddle's energy over the lowest form's, which needn't lie beside it, and leaves out the defect's formation. The migration dipole is the saddle's less the mean over the lowest form's orientations, and a positive migration volume means that pressure raises the barrier. Under biaxial strain the crystal is a film on the named plane with a free face, and under uniaxial stress a bar along the named direction with free sides, both by linear elasticity. Slopes are for the printed orientation under each equivalent plane or direction. The series takes at each sign the one that lowers the energy most, as if the defect could turn, and does so for the form and the saddle separately, so it gives the easiest copy of this hop, which needn't be enough for long-range travel. The barrier's slopes hold only while a strain splits the lowest form's orientations by less than kT.", "notes": ["This charge needn't be the stable one at a given Fermi level."], "host_crystal": {"space_group": "F-43m", "a_b_c_Å": {"r²SCAN": [4.357, 4.357, 4.357], "HSE06": [4.349, 4.349, 4.349], "PBEsol": [4.356, 4.356, 4.356]}, "volume_per_atom_Å3": {"r²SCAN": 10.34, "HSE06": 10.28, "PBEsol": 10.33}, "bulk_modulus_GPa": {"r²SCAN": 226, "HSE06": 232, "PBEsol": 221}, "elastic_constants_in_r²SCAN_GPa": {"C11": 413, "C12": 133, "C44": 260}, "band_gap_eV": {"r²SCAN": 1.72, "HSE06": 2.22, "PBEsol": 1.24}, "gap_under_pressure_meV_per_GPa": {"r²SCAN": -2.8, "HSE06": -2.6, "PBEsol": -4.0}}, "lowest_form": {"charge": 1, "net_spin_μB": 0, "structure_in_r²SCAN": {"point_group_within_0.04_Å": "-43m", "in_words": "One Na lies between the sites, with 4 C at 1.99 Å and 6 Si at 2.32 Å.", "nearest_atoms_Å": ["Na 0.00 0.00 0.00", "C -1.15 -1.15 -1.15", "C 1.15 1.15 -1.15", "C 1.15 -1.15 1.15", "C -1.15 1.15 1.15", "Si 0.00 0.00 2.32", "Si 0.00 0.00 -2.32", "Si 0.00 -2.32 0.00", "Si 2.32 0.00 0.00", "Si -2.32 0.00 0.00", "Si 0.00 2.32 0.00"]}, "Bader_charges_and_volumes_in_r²SCAN": "Na +0.73 e and 4.7 Å³; the perfect host's C -2.89 e and 16.4 Å³; the perfect host's Si +2.89 e and 4.2 Å³", "elastic_dipole_eV": {"r²SCAN": [20.7, 20.7, 20.7, 0.0, 0.0, 0.0], "HSE06": [20.5, 20.5, 20.5, 0.0, 0.0, 0.0], "PBEsol": [20.0, 20.0, 20.0, 0.0, 0.0, 0.0]}, "relaxation_volume_Å3": {"r²SCAN": 14.7, "HSE06": 14.1, "PBEsol": 14.5}, "relaxation_volume_with_the_Fermi_level_at_the_conduction_band_Å3": {"r²SCAN": 14.2, "HSE06": 13.7, "PBEsol": 13.9}}, "saddle": {"charge": 1, "net_spin_μB": 0, "structure_in_r²SCAN": {"point_group_within_0.04_Å": "3m", "in_words": "One Na lies between the sites, with 3 C at 1.98 Å, 3 Si at 2.10 Å and 1 Si at 2.80 Å. The host's other largest moves are Si by 0.30 Å, Si by 0.30 Å and Si by 0.30 Å.", "nearest_atoms_Å": ["Na 0.00 0.00 0.00", "C -1.79 0.59 0.59", "C 0.59 -1.79 0.59", "C 0.59 0.59 -1.79", "Si 1.89 -0.66 -0.66", "Si -0.66 1.89 -0.66", "Si -0.66 -0.66 1.89", "Si 1.61 1.61 1.61"]}, "Bader_charges_and_volumes_in_r²SCAN": "Na +0.73 e and 5.0 Å³", "elastic_dipole_eV": {"r²SCAN": [22.1, 22.1, 22.1, -8.4, -8.4, -8.4], "HSE06": [21.8, 21.8, 21.8, -8.2, -8.2, -8.2], "PBEsol": [21.4, 21.4, 21.4, -7.9, -7.9, -7.9]}, "relaxation_volume_Å3": {"r²SCAN": 15.6, "HSE06": 15.0, "PBEsol": 15.5}, "relaxation_volume_with_the_Fermi_level_at_the_conduction_band_Å3": {"r²SCAN": 15.2, "HSE06": 14.6, "PBEsol": 14.8}}, "hop": {"largest_moves_between_its_ends": "Na by (-1.1, -1.1, -1.1) Å", "barrier_eV": {"r²SCAN": 1.95, "HSE06": 1.97, "PBEsol": 1.86}, "migration_dipole_eV": {"r²SCAN": [1.4, 1.4, 1.4, -8.4, -8.4, -8.4], "HSE06": [1.3, 1.3, 1.3, -8.2, -8.2, -8.2], "PBEsol": [1.3, 1.3, 1.3, -7.9, -7.9, -7.9]}, "migration_volume_Å3": {"r²SCAN": 1.0, "HSE06": 0.9, "PBEsol": 1.0}, "slopes_of_the_barrier": {"meV_per_%_of_biaxial_strain": {"(0 0 1), (0 1 0), (1 0 0)": {"r²SCAN": -18, "HSE06": -17, "PBEsol": -17}}, "meV_per_%_of_strain_under_uniaxial_stress": {"[1 1 0], [0 1 1], [1 0 1]": {"r²SCAN": 69, "HSE06": 69, "PBEsol": 65}, "[1 -1 0], [1 0 -1], [0 1 -1]": {"r²SCAN": -88, "HSE06": -87, "PBEsol": -83}}}, "classical_rates_with_an_assumed_prefactor_of_1e13_per_s": {"at_400_°C": {"log10_of_hops_per_s": {"r²SCAN": -1.6, "HSE06": -1.8, "PBEsol": -0.9}, "factor_at_1_GPa_of_pressure": {"r²SCAN": 0.9, "HSE06": 0.91, "PBEsol": 0.9}, "range_of_the_methods_in_decades": 0.9}, "at_1000_°C": {"log10_of_hops_per_s": {"r²SCAN": 5.3, "HSE06": 5.2, "PBEsol": 5.6}, "factor_at_1_GPa_of_pressure": {"r²SCAN": 0.95, "HSE06": 0.95, "PBEsol": 0.95}, "range_of_the_methods_in_decades": 0.5}}}, "agreement_of_the_methods": "Each of the defect's volumes and slopes has 3 methods. Of the 8 that aren't close to zero, they agree on every sign, and their range is a median 5% of the largest size.", "series_in_r²SCAN": {"hydrostatic_pressure": {"volume_change_%": [-1.5, 0.0, 1.5], "pressure_GPa": [3.5, 0.0, -3.29], "lowest_form": {"mean_distance_from_Na_to_its_4_nearest_C_Å": [1.978, 1.988, 1.998]}, "saddle": {"mean_distance_from_Na_to_its_3_nearest_C_Å": [1.966, 1.977, 1.988]}, "barrier_eV": [1.968, 1.948, 1.927]}, "biaxial_strain_on_(0 0 1)_unless_another_is_named": {"strain_%": [-2.0, -1.0, 0.0, 1.0, 2.0], "stress_GPa": [-9.86, -4.76, 0.0, 4.44, 8.59], "volume_change_per_unit_strain": 1.35, "lowest_form": {"mean_distance_from_Na_to_its_4_nearest_C_Å": [1.971, 1.979, 1.988, 1.997, 2.006]}, "saddle": {"mean_distance_from_Na_to_its_3_nearest_C_Å": [1.958, 1.967, 1.977, 1.987, 1.997]}, "barrier_eV": [1.973, 1.964, 1.948, 1.927, 1.9]}, "uniaxial_stress_along_[1 1 0]_unless_another_is_named": {"strain_%": [-1.0, 0.0, 1.0], "stress_GPa": [-5.02, 0.0, 4.75], "volume_change_per_unit_strain": 0.72, "lowest_form": {"mean_distance_from_Na_to_its_4_nearest_C_Å": [1.983, 1.988, 1.993]}, "saddle": {"direction": ["[1 1 0]", null, "[1 -1 0]"], "mean_distance_from_Na_to_its_3_nearest_C_Å": [1.974, 1.977, 1.985]}, "barrier_eV": [1.877, 1.948, 1.861]}}, "run_times": ["r²SCAN relaxation and search for lower states of the perfect supercell, in the DFT code (256 atoms): 128 s on 8 vCPUs (AMD EPYC).", "r²SCAN relaxation and search for lower states, in the DFT code (257 atoms): 127 s on 8 vCPUs (AMD EPYC).", "r²SCAN relaxations and searches for lower states under strain of the perfect supercell, in the DFT code, 4 runs (256 atoms): 185 to 391 s each on 8 vCPUs (AMD EPYC).", "r²SCAN relaxations and searches for lower states under strain, in the DFT code (257 atoms): 922 s on 8 vCPUs (AMD EPYC).", "r²SCAN saddle search and search for lower states, in the DFT code (257 atoms): 713 s on 8 vCPUs (AMD EPYC).", "r²SCAN saddle searches and searches for lower states under strain, in the DFT code (257 atoms): 882 s on 8 vCPUs (AMD EPYC).", "HSE06 relaxation and search for lower states of the perfect supercell, in the DFT code (256 atoms): 32 s on one H200.", "HSE06 relaxation and search for lower states, in the DFT code (257 atoms): 29 s on one H100.", "HSE06 saddle search and search for lower states, in the DFT code (257 atoms): 38 s on one H100.", "PBEsol relaxation and search for lower states of the perfect supercell, in the DFT code (256 atoms): 73 s on 8 vCPUs (AMD EPYC).", "PBEsol relaxation and search for lower states, in the DFT code (257 atoms): 70 s on 8 vCPUs (AMD EPYC).", "PBEsol saddle search and search for lower states, in the DFT code (257 atoms): 86 s on 8 vCPUs (AMD EPYC)."]}